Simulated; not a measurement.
{"formula": "Ca2Ag9In", "space_group": "R-3m", "property": "electric field gradients and quadrupole couplings", "method": {"name": "r²SCAN", "program": "dft", "known_error": "In our tests on 74 crystals, 83 quadrupole couplings of various elements lay typically 10% from the measured ones, and within 25% four times in five, though small ones can be far off."}, "notes": ["Spin–orbit coupling is left out, which can move the gradients at and beside In. In our tests it moved some heavy elements' by next to nothing, and Bi's in Bi₂Se₃ by over half."], "caution": "Some of these results are doubtful; see the notes after them.", "values": {"sites": null}, "structure": {"cell": {"a": 5.598, "c": 27.671}, "sites": [["Ca", "6c", 0, 0, 0.3644], ["Ag", "3a", 0, 0, 0], ["Ag", "6c", 0, 0, 0.1666], ["Ag", "18h", 0.1649, 0.8351, 0.749], ["In", "3b", 0, 0, 0.5]], "relaxed_in": "r²SCAN", "starting_structure": "a calculated one from the Alexandria database"}, "ground_state": {"method": "r²SCAN", "program": "dft", "energy_above_hull_meV_per_atom": 91, "magnetic_order": "none"}, "notes_on_the_results": {"notes": ["The gradients are for atoms at rest. Vzz is the tensor's principal value of largest size, in 10²¹ V/m², and η its asymmetry. C_Q is the size of eQVzz/h, for ¹¹⁵In, which has spin 9/2 and Q = +772 mb (Stone, IAEA, INDC(NDS)-0833, 2021). A site's number counts its element's sites in the structure's order. None is given as a value, since a gradient at In didn't settle.", "The gradient at In didn't settle, since its Vzz of about −1.53 changes by 0.42 on a coarser mesh of k-points.", "Vzz at other sites: Ca +0.08, Ag1 −12.1, Ag2 −5.49, Ag3 −9.73 (with η = 0.87, so of unsure sign).", "At another element's site that isn't called unsure, a coarser mesh of k-points may change the gradient by up to a quarter, or by 0.04 × 10²¹ V/m² where it is small."]}, "run_times": {"this_property": ["r²SCAN single point with electric field gradients (12 atoms, 864 k-points): 15 s on 16 vCPUs (Intel Xeon).", "r²SCAN single point with electric field gradients (12 atoms, 392 k-points): 39 s on 4 vCPUs (Intel Xeon).", "Together these used 6.6 vCPU-minutes."]}}